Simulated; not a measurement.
{"formula": "Pu3GeC", "space_group": "P6_3/mmc", "property": "plasma frequency and Fermi velocity", "method": {"name": "r²SCAN", "program": "The DFT code and BoltzTraP2 26.3.1", "known_error": "In our tests on 28 metals, its plasma frequencies missed the measured ones by 13% in the median and were mostly too high, most of all in the magnets Fe and FeSn, at 1.7 and 2.6 times the measured."}, "notes": ["BoltzTraP2 interpolated the bands from 528 irreducible k-points. The sums over the Fermi surface are at 300 K, without spin–orbit coupling. The plasma frequency is Drude's, unscreened. All electrons are taken to have one mean free path λ, which isn't calculated. Correlations that make electrons heavier are left out.", "In reality an actinide's 5f bands are much changed by spin–orbit coupling and by correlation, which are left out, so these figures are only a rough guide wherever those bands reach the Fermi level.", "These are the figures of the magnetic order that is given, and can change much with that order.", "The remaining notes are on the crystal's structure and ground state.", "A partly filled 5f shell has several states in r²SCAN, and a calculation can end in one that is up to 0.1 eV per atom above the lowest, with another gap and another ranking of the magnetic orders. In our tests, r²SCAN's volumes for metals with moments on plutonium ran from 6% too small to 10% too large.", "The ground state's moments on plutonium are the spins alone, without the orbital moments that spin–orbit coupling brings. The real moments on plutonium, and their order, may be quite different, and in many such metals they vanish.", "DFT can miss strong correlation in the 5f bands of plutonium, so the real states at the Fermi level may be quite different.", "r²SCAN can give a metal moments that are too large, or that the real one lacks, and can choose the wrong order."], "caution": "Some of these results are doubtful; see the notes after them.", "structure": {"cell": {"a": 6.457, "c": 5.886}, "sites": [["Pu", "6h", 0.8292, 0.6584, 0.25], ["Ge", "2c", "1/3", "2/3", 0.25], ["C", "2a", 0, 0, 0]], "relaxed_in": "r²SCAN", "starting_structure": "a guess, made by putting other elements into another crystal's structure, and relaxing or resizing it with learned potentials"}, "values": {"plasma_frequency_eV": 1.27, "rms_fermi_velocity_1e5_m_per_s": 1.18, "resistivity_times_mean_free_path_1e-16_ohm_m2": 42.6, "lowest_plasma_frequency_eV": 0.54, "highest_plasma_frequency_eV": 2.05, "resistivity_times_mean_free_path_along_best_axis_1e-16_ohm_m2": 17.6, "resistivity_times_mean_free_path_along_worst_axis_1e-16_ohm_m2": 148, "spin_polarisation_of_current_percent": 100}, "ground_state": {"method": "r²SCAN", "program": "dft", "energy_above_hull_meV_per_atom": 0, "magnetic_order": "ferromagnetic"}, "notes_on_the_results": {"notes": ["The plasma frequency is 0.54 eV in the ab plane and 2.05 along c, with a root mean square of 1.27.", "The resistivity times λ is 148 × 10⁻¹⁶ Ω m² in the ab plane and 17.6 along c, with a harmonic mean of 42.6.", "The mean plasma frequency is 1.27 eV for the majority spin and 0.02 eV for the minority spin, which add in squares. In these sums the two spins have 0.93 and 0.00 states per eV and atom. With one relaxation time, the current's spin polarisation is 100%, in favour of the majority spin.", "Its free electrons move almost only along one direction. Such a metal often opens a gap by a Peierls distortion, which needs a larger cell or less symmetry than the relaxation allows.", "The remaining notes are on the crystal's structure and ground state.", "Spin–orbit coupling takes the ground state's density of states at the Fermi level from 0.93 to 1.14 per eV per atom. So large a change may come from a sharp peak, and is then unreliable."]}, "run_times": {"this_property": ["r²SCAN single point with band energies, 8 runs (10 atoms, 576 k-points, spin-polarised): from 39 s (bands at 40 k-points) to 1.9 min (bands at 320 k-points) on 16 vCPUs, summing to 10 min.", "BoltzTraP2, band interpolation and Boltzmann transport, 4 runs (10 atoms, 20 bands): from 6 s (40 irreducible k-points) to 9 s (528 irreducible k-points) on 4 vCPUs (AMD EPYC), summing to 29 s.", "Together these used 2.8 vCPU-hours."]}}